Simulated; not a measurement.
{"material": "amorphous Al₀.₉Si₀.₁O₁.₅₅ on 4H-SiC", "family": "amorphous insulators on GaN and silicon carbide", "design": {"channel": "4H-SiC", "host": "Al", "guest": "Si", "share": 0.1, "nitrogen": 0}, "what": "one periodic stack of amorphous Al₀.₉Si₀.₁O₁.₅₅ and 4H-SiC(0001), with two interfaces", "formula": "Al40C120H24O80Si124", "method": "Quenched from the melt with the learned potential PET-MAD, and partly relaxed in r²SCAN with the channel's inner planes held. The barriers use this stack's line-up, HSE06 edges for the channel, and dielectric-dependent PBE0 edges for the vibrating glass. The channel is two mirrored halves, whose backs are capped with hydrogen and face each other across a gap.", "check_against_measurements": {"summary": "Barriers for holes were compared with 18 photoemission values from three groups, mostly of simple oxides on GaN. A change of insulator within one group's values was 0.63 eV off, against 1.03 eV for predicting no change, but among the metal oxides alone it was hardly better than predicting no change. Barriers for electrons failed the same check (1.6 eV off, no better than no change), and oxynitrides, the interface's own dipole and the other properties are unchecked.", "properties": {"barrier for holes": {"bar": "missed, with an error in a change of 0.63 eV, where 0.5 was allowed and predicting no change gives 1.03", "least_change_taken_as_resolved": "0.65 eV"}}, "failed": {"barrier for electrons": "an error in a change of 1.63 eV, against a bar of 0.50 and 1.60 for predicting no change"}}, "known_limit": "Against 12 measured cases on GaN and SiC, ten of this method's conduction edges were within about 0.8 eV, as often high as low. MgO's was about 3 eV too low, and that of an oxide of Al and Ti 1.5 eV too high. So a change in the barrier for electrons between insulators was no better than predicting none.", "caveats": ["By our own rule, a cell is partly crystallised if its cations' strongest Bragg peak is over half a perfect crystal's. Glassy ones have 0.15 to 0.4 of it, and some lie between.", "The hybrid's gaps of these glasses can miss those of real films by about 2 eV either way. Silica's is 9.9 eV against a measured 8.9 (Afanas'ev and Stesmans, 2000), and MgO's barriers on GaN are 2.3 eV for holes and 0.1 for electrons, against a measured 1.2 and 2.8 (Supardan and colleagues, 2019)."], "against_photoemission": "This very pair wasn't compared. In the check's Al₂O₃ on 4H-SiC, the insulator's conduction edge over the channel's valence edge is 0.82 eV below one group's measured value, and the barrier for holes is 0.71 eV above one group's measured value. This design may miss by another amount.", "quench_ps": 13.8, "partly_crystallised": false, "strongest_bragg_peak_of_the_cations": 0.312, "barriers_ev": {"electrons": 0.51, "holes": 3.855}, "r2scan_gap_at_one_k_point_ev": 2.066, "largest_force_left_ev_angstrom": 0.077, "structure_from_learned_potential": {"lattice_angstrom": [[9.228, 5.328, 0.0], [-9.228, 5.328, 0.0], [0.0, 0.0, 44.545]], "sites_fractional": [["Si", 0.9991, 0.4982, 0.6133], ["Si", 0.1691, 0.8378, 0.6142], ["Si", 0.9932, 0.998, 0.617], ["Si", 0.1603, 0.3355, 0.6182], ["Si", 0.3413, 0.6737, 0.6163], ["Si", 0.3358, 0.1711, 0.6146], ["Si", 0.5004, 0.5025, 0.6148], ["Si", 0.665, 0.8395, 0.6138], ["Si", 0.4992, 0.0004, 0.6143], ["Si", 0.6664, 0.338, 0.6135], ["Si", 0.8386, 0.6708, 0.616], ["Si", 0.8331, 0.1661, 0.614], ["C", 0.1691, 0.6679, 0.6021], ["C", 0.3354, 0.0048, 0.6006], ["C", 0.1646, 0.168, 0.6037], ["C", 0.3319, 0.5011, 0.6029], ["C", 0.4999, 0.8365, 0.5992], ["C", 0.501, 0.3371, 0.5999], ["C", 0.6691, 0.6706, 0.6026], ["C", 0.8326, 0.0014, 0.5999], ["C", 0.6664, 0.1701, 0.6017], ["C", 0.8333, 0.5032, 0.6006], ["C", 0.0004, 0.8358, 0.6013], ["C", 0.9986, 0.3327, 0.6], ["Si", 0.1676, 0.6668, 0.559], ["Si", 0.3336, 0.0009, 0.5584], ["Si", 0.1658, 0.1669, 0.5598], ["Si", 0.3325, 0.4999, 0.5595], ["Si", 0.4997, 0.8336, 0.5579], ["Si", 0.5, 0.3339, 0.558], ["Si", 0.6673, 0.6674, 0.5591], ["Si", 0.8335, 0.0002, 0.5583], ["Si", 0.6666, 0.1672, 0.5586], ["Si", 0.8331, 0.5007, 0.5583], ["Si", 0.9996, 0.8338, 0.5589], ["Si", 0.0002, 0.3329, 0.5583], ["C", 0.1667, 0.5, 0.5447], ["C", 0.3333, 0.8333, 0.5447], ["C", 0.1667, 1.0, 0.5447], ["C", 0.3333, 0.3333, 0.5447], ["C", 0.5, 0.6667, 0.5447], ["C", 0.5, 0.1667, 0.5447], ["C", 0.6667, 0.5, 0.5447], ["C", 0.8333, 0.8333, 0.5447], ["C", 0.6667, 1.0, 0.5447], ["C", 0.8333, 0.3333, 0.5447], ["C", 0.0, 0.6667, 0.5447], ["C", 0.0, 0.1667, 0.5447], ["Si", 0.1667, 0.5, 0.5022], ["Si", 0.3333, 0.8333, 0.5022], ["Si", 0.1667, 1.0, 0.5022], ["Si", 0.3333, 0.3333, 0.5022], ["Si", 0.5, 0.6667, 0.5022], ["Si", 0.5, 0.1667, 0.5022], ["Si", 0.6667, 0.5, 0.5022], ["Si", 0.8333, 0.8333, 0.5022], ["Si", 0.6667, 1.0, 0.5022], ["Si", 0.8333, 0.3333, 0.5022], ["Si", 0.0, 0.6667, 0.5022], ["Si", 0.0, 0.1667, 0.5022], ["C", 0.1667, 0.6667, 0.488], ["C", 0.3333, 0.0, 0.488], ["C", 0.1667, 0.1667, 0.488], ["C", 0.3333, 0.5, 0.488], ["C", 0.5, 0.8333, 0.488], ["C", 0.5, 0.3333, 0.488], ["C", 0.6667, 0.6667, 0.488], ["C", 0.8333, 0.0, 0.488], ["C", 0.6667, 0.1667, 0.488], ["C", 0.8333, 0.5, 0.488], ["C", 0.0, 0.8333, 0.488], ["C", 0.0, 0.3333, 0.488], ["Si", 0.1667, 0.6667, 0.4456], ["Si", 0.3333, 0.0, 0.4456], ["Si", 0.1667, 0.1667, 0.4456], ["Si", 0.3333, 0.5, 0.4456], ["Si", 0.5, 0.8333, 0.4456], ["Si", 0.5, 0.3333, 0.4456], ["Si", 0.6667, 0.6667, 0.4456], ["Si", 0.8333, 0.0, 0.4456], ["Si", 0.6667, 0.1667, 0.4456], ["Si", 0.8333, 0.5, 0.4456], ["Si", 0.0, 0.8333, 0.4456], ["Si", 0.0, 0.3333, 0.4456], ["C", 1.0, 0.5, 0.4316], ["C", 0.1667, 0.8333, 0.4316], ["C", 0.0, 0.0, 0.4316], ["C", 0.1667, 0.3333, 0.4316], ["C", 0.3333, 0.6667, 0.4316], ["C", 0.3333, 0.1667, 0.4316], ["C", 0.5, 0.5, 0.4316], ["C", 0.6667, 0.8333, 0.4316], ["C", 0.5, 1.0, 0.4316], ["C", 0.6667, 0.3333, 0.4316], ["C", 0.8333, 0.6667, 0.4316], ["C", 0.8333, 0.1667, 0.4316], ["Si", 1.0, 0.5, 0.3891], ["Si", 0.1667, 0.8333, 0.3891], ["Si", 0.0, 0.0, 0.3891], ["Si", 0.1667, 0.3333, 0.3891], ["Si", 0.3333, 0.6667, 0.3891], ["Si", 0.3333, 0.1667, 0.3891], ["Si", 0.5, 0.5, 0.3891], ["Si", 0.6667, 0.8333, 0.3891], ["Si", 0.5, 1.0, 0.3891], ["Si", 0.6667, 0.3333, 0.3891], ["Si", 0.8333, 0.6667, 0.3891], ["Si", 0.8333, 0.1667, 0.3891], ["C", 0.1667, 0.6667, 0.3749], ["C", 0.3333, 0.0, 0.3749], ["C", 0.1667, 0.1667, 0.3749], ["C", 0.3333, 0.5, 0.3749], ["C", 0.5, 0.8333, 0.3749], ["C", 0.5, 0.3333, 0.3749], ["C", 0.6667, 0.6667, 0.3749], ["C", 0.8333, 0.0, 0.3749], ["C", 0.6667, 0.1667, 0.3749], ["C", 0.8333, 0.5, 0.3749], ["C", 0.0, 0.8333, 0.3749], ["C", 0.0, 0.3333, 0.3749], ["H", 0.1667, 0.6667, 0.3509], ["H", 0.3333, 0.0, 0.3509], ["H", 0.1667, 0.1667, 0.3509], ["H", 0.3333, 0.5, 0.3509], ["H", 0.5, 0.8333, 0.3509], ["H", 0.5, 0.3333, 0.3509], ["H", 0.6667, 0.6667, 0.3509], ["H", 0.8333, 0.0, 0.3509], ["H", 0.6667, 0.1667, 0.3509], ["H", 0.8333, 0.5, 0.3509], ["H", 0.0, 0.8333, 0.3509], ["H", 0.0, 0.3333, 0.3509], ["Si", 0.0042, 0.5066, 0.0005], ["Si", 0.1646, 0.8313, 0.9971], ["Si", 0.0035, 0.0013, 0.999], ["Si", 0.1684, 0.335, 1.0], ["Si", 0.34, 0.6682, 0.9982], ["Si", 0.3345, 0.1689, 0.0006], ["Si", 0.5057, 0.5052, 0.9986], ["Si", 0.6716, 0.8401, 0.9994], ["Si", 0.5022, 0.0032, 0.9993], ["Si", 0.6698, 0.3359, 0.0001], ["Si", 0.8347, 0.6699, 0.9995], ["Si", 0.835, 0.1741, 0.0011], ["C", 0.1725, 0.6701, 0.013], ["C", 0.3323, 0.999, 0.0128], ["C", 0.1676, 0.1684, 0.0141], ["C", 0.3377, 0.5012, 0.0132], ["C", 0.5029, 0.8366, 0.0134], ["C", 0.5039, 0.3379, 0.0134], ["C", 0.6689, 0.6711, 0.0137], ["C", 0.8375, 0.006, 0.0133], ["C", 0.6671, 0.1696, 0.0146], ["C", 0.8354, 0.503, 0.014], ["C", 0.0013, 0.8342, 0.0136], ["C", 0.0028, 0.3385, 0.0147], ["Si", 0.1681, 0.6677, 0.0558], ["Si", 0.3325, 0.9989, 0.0558], ["Si", 0.1664, 0.1667, 0.0564], ["Si", 0.3344, 0.5003, 0.056], ["Si", 0.5002, 0.8337, 0.056], ["Si", 0.5008, 0.3346, 0.0562], ["Si", 0.6668, 0.6674, 0.0562], ["Si", 0.8341, 0.0009, 0.0561], ["Si", 0.6665, 0.1672, 0.0567], ["Si", 0.8337, 0.5005, 0.0565], ["Si", 0.0004, 0.8335, 0.056], ["Si", 0.0006, 0.3343, 0.0567], ["C", 0.1667, 0.5, 0.0705], ["C", 0.3333, 0.8333, 0.0705], ["C", 0.1667, 1.0, 0.0705], ["C", 0.3333, 0.3333, 0.0705], ["C", 0.5, 0.6667, 0.0705], ["C", 0.5, 0.1667, 0.0705], ["C", 0.6667, 0.5, 0.0705], ["C", 0.8333, 0.8333, 0.0705], ["C", 0.6667, 1.0, 0.0705], ["C", 0.8333, 0.3333, 0.0705], ["C", 0.0, 0.6667, 0.0705], ["C", 0.0, 0.1667, 0.0705], ["Si", 0.1667, 0.5, 0.113], ["Si", 0.3333, 0.8333, 0.113], ["Si", 0.1667, 1.0, 0.113], ["Si", 0.3333, 0.3333, 0.113], ["Si", 0.5, 0.6667, 0.113], ["Si", 0.5, 0.1667, 0.113], ["Si", 0.6667, 0.5, 0.113], ["Si", 0.8333, 0.8333, 0.113], ["Si", 0.6667, 1.0, 0.113], ["Si", 0.8333, 0.3333, 0.113], ["Si", 0.0, 0.6667, 0.113], ["Si", 0.0, 0.1667, 0.113], ["C", 0.1667, 0.6667, 0.1272], ["C", 0.3333, 0.0, 0.1272], ["C", 0.1667, 0.1667, 0.1272], ["C", 0.3333, 0.5, 0.1272], ["C", 0.5, 0.8333, 0.1272], ["C", 0.5, 0.3333, 0.1272], ["C", 0.6667, 0.6667, 0.1272], ["C", 0.8333, 0.0, 0.1272], ["C", 0.6667, 0.1667, 0.1272], ["C", 0.8333, 0.5, 0.1272], ["C", 0.0, 0.8333, 0.1272], ["C", 0.0, 0.3333, 0.1272], ["Si", 0.1667, 0.6667, 0.1696], ["Si", 0.3333, 0.0, 0.1696], ["Si", 0.1667, 0.1667, 0.1696], ["Si", 0.3333, 0.5, 0.1696], ["Si", 0.5, 0.8333, 0.1696], ["Si", 0.5, 0.3333, 0.1696], ["Si", 0.6667, 0.6667, 0.1696], ["Si", 0.8333, 0.0, 0.1696], ["Si", 0.6667, 0.1667, 0.1696], ["Si", 0.8333, 0.5, 0.1696], ["Si", 0.0, 0.8333, 0.1696], ["Si", 0.0, 0.3333, 0.1696], ["C", 1.0, 0.5, 0.1836], ["C", 0.1667, 0.8333, 0.1836], ["C", 0.0, 0.0, 0.1836], ["C", 0.1667, 0.3333, 0.1836], ["C", 0.3333, 0.6667, 0.1836], ["C", 0.3333, 0.1667, 0.1836], ["C", 0.5, 0.5, 0.1836], ["C", 0.6667, 0.8333, 0.1836], ["C", 0.5, 1.0, 0.1836], ["C", 0.6667, 0.3333, 0.1836], ["C", 0.8333, 0.6667, 0.1836], ["C", 0.8333, 0.1667, 0.1836], ["Si", 1.0, 0.5, 0.2261], ["Si", 0.1667, 0.8333, 0.2261], ["Si", 0.0, 0.0, 0.2261], ["Si", 0.1667, 0.3333, 0.2261], ["Si", 0.3333, 0.6667, 0.2261], ["Si", 0.3333, 0.1667, 0.2261], ["Si", 0.5, 0.5, 0.2261], ["Si", 0.6667, 0.8333, 0.2261], ["Si", 0.5, 1.0, 0.2261], ["Si", 0.6667, 0.3333, 0.2261], ["Si", 0.8333, 0.6667, 0.2261], ["Si", 0.8333, 0.1667, 0.2261], ["C", 0.1667, 0.6667, 0.2403], ["C", 0.3333, 0.0, 0.2403], ["C", 0.1667, 0.1667, 0.2403], ["C", 0.3333, 0.5, 0.2403], ["C", 0.5, 0.8333, 0.2403], ["C", 0.5, 0.3333, 0.2403], ["C", 0.6667, 0.6667, 0.2403], ["C", 0.8333, 0.0, 0.2403], ["C", 0.6667, 0.1667, 0.2403], ["C", 0.8333, 0.5, 0.2403], ["C", 0.0, 0.8333, 0.2403], ["C", 0.0, 0.3333, 0.2403], ["H", 0.1667, 0.6667, 0.2643], ["H", 0.3333, 0.0, 0.2643], ["H", 0.1667, 0.1667, 0.2643], ["H", 0.3333, 0.5, 0.2643], ["H", 0.5, 0.8333, 0.2643], ["H", 0.5, 0.3333, 0.2643], ["H", 0.6667, 0.6667, 0.2643], ["H", 0.8333, 0.0, 0.2643], ["H", 0.6667, 0.1667, 0.2643], ["H", 0.8333, 0.5, 0.2643], ["H", 0.0, 0.8333, 0.2643], ["H", 0.0, 0.3333, 0.2643], ["O", 0.8566, 0.5295, 0.9168], ["O", 0.972, 0.4723, 0.6495], ["Al", 0.7804, 0.0172, 0.8342], ["O", 0.6905, 0.3695, 0.8587], ["O", 0.8038, 0.8467, 0.7008], ["Al", 0.1443, 0.5174, 0.764], ["Al", 0.7655, 0.28, 0.8387], ["O", 0.0345, 0.8156, 0.9078], ["O", 0.4855, 0.1436, 0.7545], ["O", 0.1613, 0.2604, 0.8077], ["Al", 0.0437, 0.6673, 0.9328], ["O", 0.9052, 0.7626, 0.7528], ["O", 0.0888, 0.9645, 0.7869], ["O", 0.1198, 0.7328, 0.8468], ["Al", 0.4021, 0.2039, 0.7259], ["Al", 0.7645, 0.5158, 0.8837], ["Al", 0.0389, 0.8057, 0.8677], ["Al", 0.8902, 0.751, 0.6906], ["O", 0.836, 0.2024, 0.9641], ["O", 0.3694, 0.1964, 0.6513], ["O", 0.3792, 0.7019, 0.6523], ["O", 0.6775, 0.8447, 0.9628], ["O", 0.7176, 0.449, 0.7591], ["O", 0.3518, 0.5039, 0.9053], ["O", 0.4982, 0.3476, 0.702], ["O", 0.6106, 0.9804, 0.8168], ["Al", 0.701, 0.5018, 0.942], ["O", 0.4582, 0.0619, 0.8545], ["Al", 0.6434, 0.1628, 0.9398], ["O", 0.4103, 0.4385, 0.769], ["O", 0.8348, 0.9921, 0.7541], ["O", 0.9193, 0.3231, 0.8186], ["Al", 0.6864, 0.8667, 0.729], ["O", 0.3646, 0.8296, 0.6975], ["Al", 0.9099, 0.183, 0.741], ["O", 0.9573, 0.9778, 0.6527], ["Si", 0.4973, 0.8549, 0.6709], ["O", 0.5187, 0.0218, 0.963], ["O", 0.6556, 0.8595, 0.6502], ["Si", 0.4503, 0.603, 0.7641], ["O", 0.1316, 0.3383, 0.654], ["Al", 0.8543, 0.4484, 0.7318], ["O", 0.6304, 0.9349, 0.6973], ["Al", 0.0043, 0.3461, 0.9499], ["Al", 0.4613, 0.6223, 0.9383], ["Al", 0.4737, 0.2185, 0.8379], ["O", 0.0882, 0.3272, 0.7542], ["O", 0.7858, 0.1437, 0.86], ["O", 0.7266, 0.0876, 0.9158], ["O", 0.031, 0.5798, 0.7475], ["O", 0.3752, 0.2822, 0.8641], ["Al", 0.2298, 0.298, 0.7705], ["O", 0.8344, 0.157, 0.6509], ["O", 0.8979, 0.9966, 0.9086], ["Al", 0.5442, 0.7449, 0.8725], ["Al", 0.1882, 0.1567, 0.8752], ["O", 0.8428, 0.6786, 0.8607], ["O", 0.3588, 0.6627, 0.962], ["O", 0.4964, 0.6981, 0.7945], ["O", 0.319, 0.61, 0.7477], ["Al", 0.8996, 0.1599, 0.8924], ["O", 0.1513, 0.336, 0.9636], ["O", 0.7101, 0.8514, 0.8529], ["O", 0.9114, 0.0085, 0.8125], ["O", 0.8525, 0.6573, 0.6534], ["Al", 0.7199, 0.7008, 0.8379], ["Al", 0.0683, 0.7646, 0.7426], ["Al", 0.0926, 0.3602, 0.8294], ["Al", 0.4193, 0.9501, 0.7309], ["O", 0.2515, 0.8875, 0.7537], ["O", 0.826, 0.6551, 0.9629], ["O", 0.1768, 0.851, 0.6498], ["O", 0.2046, 0.105, 0.9115], ["O", 0.1452, 0.8127, 0.9607], ["O", 0.3623, 0.0517, 0.7048], ["Si", 0.4577, 0.9331, 0.8379], ["Al", 0.111, 0.0763, 0.8187], ["O", 0.5792, 0.765, 0.911], ["O", 0.4167, 0.786, 0.8571], ["O", 0.6723, 0.3381, 0.9621], ["O", 0.1606, 0.6333, 0.9113], ["O", 0.6599, 0.3569, 0.6529], ["Si", 0.4999, 0.3436, 0.6663], ["Al", 0.3617, 0.1293, 0.9307], ["O", 0.6102, 0.6783, 0.745], ["O", 0.2566, 0.1705, 0.7497], ["O", 0.7613, 0.7136, 0.799], ["O", 0.5265, 0.5192, 0.9603], ["Al", 0.8203, 0.9936, 0.6753], ["O", 0.5051, 0.4853, 0.6516], ["Al", 0.656, 0.2664, 0.7723], ["O", 0.6237, 0.2452, 0.8106], ["Al", 0.9698, 0.3026, 0.6742], ["O", 0.6105, 0.4911, 0.9057], ["O", 0.927, 0.1569, 0.702], ["O", 0.0034, 0.9938, 0.9628], ["Al", 0.46, 0.4515, 0.8833], ["O", 0.1086, 0.9929, 0.8539], ["O", 0.5422, 0.9109, 0.7509], ["Al", 0.2767, 0.0437, 0.776], ["Al", 0.8395, 0.4856, 0.6718], ["O", 0.0144, 0.3313, 0.9105], ["O", 0.8213, 0.5688, 0.7056], ["O", 0.5429, 0.5892, 0.8556], ["Al", 0.7241, 0.9289, 0.9282], ["O", 0.0647, 0.2144, 0.8642], ["O", 0.3342, 0.1755, 0.9647], ["O", 0.4971, 0.9874, 0.651], ["O", 0.3505, 0.8513, 0.8088], ["Al", 0.7314, 0.6201, 0.7634], ["Al", 0.2207, 0.6603, 0.8346], ["Al", 0.4975, 0.8566, 0.7879], ["O", 0.3275, 0.1418, 0.8103], ["Al", 0.9006, 0.8972, 0.7803], ["O", 0.1748, 0.5373, 0.8028], ["Al", 0.0305, 0.9615, 0.9265], ["Al", 0.2433, 0.8937, 0.6849], ["O", 0.523, 0.1807, 0.9151], ["Al", 0.175, 0.4953, 0.8966], ["O", 0.0062, 0.5055, 0.963], ["O", 0.8006, 0.2661, 0.7513], ["O", 0.8846, 0.3798, 0.6975], ["O", 0.1849, 0.5023, 0.8568], ["O", 0.0734, 0.8152, 0.7041]]}, "structure_after_r2scan": {"lattice_angstrom": [[9.228, 5.328, 0.0], [-9.228, 5.328, 0.0], [0.0, 0.0, 44.545]], "sites_fractional": [["Si", 0.9979, 0.4957, 0.6137], ["Si", 0.1676, 0.8352, 0.6146], ["Si", 0.9924, 0.9953, 0.6171], ["Si", 0.1589, 0.3325, 0.6185], ["Si", 0.3399, 0.6708, 0.6164], ["Si", 0.3342, 0.168, 0.6148], ["Si", 0.4985, 0.4994, 0.6153], ["Si", 0.664, 0.8362, 0.6139], ["Si", 0.498, 0.9976, 0.6147], ["Si", 0.6649, 0.3349, 0.6136], ["Si", 0.8373, 0.6678, 0.6163], ["Si", 0.8315, 0.1631, 0.6142], ["C", 0.1679, 0.6657, 0.6024], ["C", 0.3341, 0.002, 0.6009], ["C", 0.1637, 0.1657, 0.6039], ["C", 0.3307, 0.4985, 0.6032], ["C", 0.499, 0.8341, 0.5994], ["C", 0.4996, 0.3345, 0.6001], ["C", 0.6677, 0.6674, 0.603], ["C", 0.8316, 0.9989, 0.6001], ["C", 0.665, 0.1674, 0.602], ["C", 0.8321, 0.5006, 0.6009], ["C", 0.9994, 0.8333, 0.6016], ["C", 0.9974, 0.3305, 0.6003], ["Si", 0.1674, 0.6663, 0.5592], ["Si", 0.3335, 0.0004, 0.5586], ["Si", 0.1656, 0.1664, 0.5599], ["Si", 0.3322, 0.4994, 0.5596], ["Si", 0.4995, 0.8333, 0.5581], ["Si", 0.4999, 0.3335, 0.5581], ["Si", 0.6672, 0.6669, 0.5592], ["Si", 0.8334, 0.9999, 0.5584], ["Si", 0.6663, 0.1667, 0.5587], ["Si", 0.8329, 0.5003, 0.5584], ["Si", 0.9995, 0.8334, 0.559], ["Si", 1.0, 0.3325, 0.5585], ["C", 0.1667, 0.5, 0.5447], ["C", 0.3333, 0.8333, 0.5447], ["C", 0.1667, 1.0, 0.5447], ["C", 0.3333, 0.3333, 0.5447], ["C", 0.5, 0.6667, 0.5447], ["C", 0.5, 0.1667, 0.5447], ["C", 0.6667, 0.5, 0.5447], ["C", 0.8333, 0.8333, 0.5447], ["C", 0.6667, 1.0, 0.5447], ["C", 0.8333, 0.3333, 0.5447], ["C", 0.0, 0.6667, 0.5447], ["C", 0.0, 0.1667, 0.5447], ["Si", 0.1667, 0.5, 0.5022], ["Si", 0.3333, 0.8333, 0.5022], ["Si", 0.1667, 1.0, 0.5022], ["Si", 0.3333, 0.3333, 0.5022], ["Si", 0.5, 0.6667, 0.5022], ["Si", 0.5, 0.1667, 0.5022], ["Si", 0.6667, 0.5, 0.5022], ["Si", 0.8333, 0.8333, 0.5022], ["Si", 0.6667, 1.0, 0.5022], ["Si", 0.8333, 0.3333, 0.5022], ["Si", 0.0, 0.6667, 0.5022], ["Si", 0.0, 0.1667, 0.5022], ["C", 0.1667, 0.6667, 0.488], ["C", 0.3333, 0.0, 0.488], ["C", 0.1667, 0.1667, 0.488], ["C", 0.3333, 0.5, 0.488], ["C", 0.5, 0.8333, 0.488], ["C", 0.5, 0.3333, 0.488], ["C", 0.6667, 0.6667, 0.488], ["C", 0.8333, 0.0, 0.488], ["C", 0.6667, 0.1667, 0.488], ["C", 0.8333, 0.5, 0.488], ["C", 0.0, 0.8333, 0.488], ["C", 0.0, 0.3333, 0.488], ["Si", 0.1667, 0.6667, 0.4456], ["Si", 0.3333, 0.0, 0.4456], ["Si", 0.1667, 0.1667, 0.4456], ["Si", 0.3333, 0.5, 0.4456], ["Si", 0.5, 0.8333, 0.4456], ["Si", 0.5, 0.3333, 0.4456], ["Si", 0.6667, 0.6667, 0.4456], ["Si", 0.8333, 0.0, 0.4456], ["Si", 0.6667, 0.1667, 0.4456], ["Si", 0.8333, 0.5, 0.4456], ["Si", 0.0, 0.8333, 0.4456], ["Si", 0.0, 0.3333, 0.4456], ["C", 1.0, 0.5, 0.4316], ["C", 0.1667, 0.8333, 0.4316], ["C", 0.0, 0.0, 0.4316], ["C", 0.1667, 0.3333, 0.4316], ["C", 0.3333, 0.6667, 0.4316], ["C", 0.3333, 0.1667, 0.4316], ["C", 0.5, 0.5, 0.4316], ["C", 0.6667, 0.8333, 0.4316], ["C", 0.5, 1.0, 0.4316], ["C", 0.6667, 0.3333, 0.4316], ["C", 0.8333, 0.6667, 0.4316], ["C", 0.8333, 0.1667, 0.4316], ["Si", 1.0, 0.5, 0.3891], ["Si", 0.1667, 0.8333, 0.3891], ["Si", 0.0, 0.0, 0.3891], ["Si", 0.1667, 0.3333, 0.3891], ["Si", 0.3333, 0.6667, 0.3891], ["Si", 0.3333, 0.1667, 0.3891], ["Si", 0.5, 0.5, 0.3891], ["Si", 0.6667, 0.8333, 0.3891], ["Si", 0.5, 1.0, 0.3891], ["Si", 0.6667, 0.3333, 0.3891], ["Si", 0.8333, 0.6667, 0.3891], ["Si", 0.8333, 0.1667, 0.3891], ["C", 0.1667, 0.6667, 0.3749], ["C", 0.3333, 0.0, 0.3749], ["C", 0.1667, 0.1667, 0.3749], ["C", 0.3333, 0.5, 0.3749], ["C", 0.5, 0.8333, 0.3749], ["C", 0.5, 0.3333, 0.3749], ["C", 0.6667, 0.6667, 0.3749], ["C", 0.8333, 0.0, 0.3749], ["C", 0.6667, 0.1667, 0.3749], ["C", 0.8333, 0.5, 0.3749], ["C", 0.0, 0.8333, 0.3749], ["C", 0.0, 0.3333, 0.3749], ["H", 0.1667, 0.6667, 0.3509], ["H", 0.3333, 0.0, 0.3509], ["H", 0.1667, 0.1667, 0.3509], ["H", 0.3333, 0.5, 0.3509], ["H", 0.5, 0.8333, 0.3509], ["H", 0.5, 0.3333, 0.3509], ["H", 0.6667, 0.6667, 0.3509], ["H", 0.8333, 0.0, 0.3509], ["H", 0.6667, 0.1667, 0.3509], ["H", 0.8333, 0.5, 0.3509], ["H", 0.0, 0.8333, 0.3509], ["H", 0.0, 0.3333, 0.3509], ["Si", 0.0026, 0.5035, 0.001], ["Si", 0.1628, 0.8282, 0.9974], ["Si", 0.0019, 0.9985, 0.9993], ["Si", 0.1666, 0.3323, 0.0003], ["Si", 0.3385, 0.6655, 0.9986], ["Si", 0.3334, 0.1663, 0.0007], ["Si", 0.5039, 0.5022, 0.9992], ["Si", 0.6701, 0.8373, 0.9998], ["Si", 0.5003, 0.0001, 0.9999], ["Si", 0.6679, 0.3325, 0.0007], ["Si", 0.8328, 0.6665, 0.9997], ["Si", 0.8328, 0.1709, 0.0016], ["C", 0.1712, 0.6677, 0.0131], ["C", 0.3307, 0.9965, 0.013], ["C", 0.1667, 0.1661, 0.0141], ["C", 0.3358, 0.4984, 0.0134], ["C", 0.5015, 0.834, 0.0136], ["C", 0.5021, 0.3352, 0.0136], ["C", 0.6678, 0.6688, 0.0138], ["C", 0.8364, 0.0037, 0.0134], ["C", 0.6655, 0.1668, 0.015], ["C", 0.8342, 0.5004, 0.0142], ["C", 0.9997, 0.8315, 0.0136], ["C", 0.0011, 0.3358, 0.0149], ["Si", 0.168, 0.6673, 0.0559], ["Si", 0.332, 0.9983, 0.0558], ["Si", 0.1663, 0.1663, 0.0563], ["Si", 0.3341, 0.4997, 0.0561], ["Si", 0.4999, 0.8332, 0.0561], ["Si", 0.5004, 0.3341, 0.0563], ["Si", 0.6666, 0.667, 0.0562], ["Si", 0.8339, 0.0006, 0.0562], ["Si", 0.6662, 0.1667, 0.0569], ["Si", 0.8334, 0.5, 0.0565], ["Si", 0.0001, 0.8328, 0.056], ["Si", 0.0003, 0.3339, 0.0568], ["C", 0.1667, 0.5, 0.0705], ["C", 0.3333, 0.8333, 0.0705], ["C", 0.1667, 1.0, 0.0705], ["C", 0.3333, 0.3333, 0.0705], ["C", 0.5, 0.6667, 0.0705], ["C", 0.5, 0.1667, 0.0705], ["C", 0.6667, 0.5, 0.0705], ["C", 0.8333, 0.8333, 0.0705], ["C", 0.6667, 1.0, 0.0705], ["C", 0.8333, 0.3333, 0.0705], ["C", 0.0, 0.6667, 0.0705], ["C", 0.0, 0.1667, 0.0705], ["Si", 0.1667, 0.5, 0.113], ["Si", 0.3333, 0.8333, 0.113], ["Si", 0.1667, 1.0, 0.113], ["Si", 0.3333, 0.3333, 0.113], ["Si", 0.5, 0.6667, 0.113], ["Si", 0.5, 0.1667, 0.113], ["Si", 0.6667, 0.5, 0.113], ["Si", 0.8333, 0.8333, 0.113], ["Si", 0.6667, 1.0, 0.113], ["Si", 0.8333, 0.3333, 0.113], ["Si", 0.0, 0.6667, 0.113], ["Si", 0.0, 0.1667, 0.113], ["C", 0.1667, 0.6667, 0.1272], ["C", 0.3333, 0.0, 0.1272], ["C", 0.1667, 0.1667, 0.1272], ["C", 0.3333, 0.5, 0.1272], ["C", 0.5, 0.8333, 0.1272], ["C", 0.5, 0.3333, 0.1272], ["C", 0.6667, 0.6667, 0.1272], ["C", 0.8333, 0.0, 0.1272], ["C", 0.6667, 0.1667, 0.1272], ["C", 0.8333, 0.5, 0.1272], ["C", 0.0, 0.8333, 0.1272], ["C", 0.0, 0.3333, 0.1272], ["Si", 0.1667, 0.6667, 0.1696], ["Si", 0.3333, 0.0, 0.1696], ["Si", 0.1667, 0.1667, 0.1696], ["Si", 0.3333, 0.5, 0.1696], ["Si", 0.5, 0.8333, 0.1696], ["Si", 0.5, 0.3333, 0.1696], ["Si", 0.6667, 0.6667, 0.1696], ["Si", 0.8333, 0.0, 0.1696], ["Si", 0.6667, 0.1667, 0.1696], ["Si", 0.8333, 0.5, 0.1696], ["Si", 0.0, 0.8333, 0.1696], ["Si", 0.0, 0.3333, 0.1696], ["C", 1.0, 0.5, 0.1836], ["C", 0.1667, 0.8333, 0.1836], ["C", 0.0, 0.0, 0.1836], ["C", 0.1667, 0.3333, 0.1836], ["C", 0.3333, 0.6667, 0.1836], ["C", 0.3333, 0.1667, 0.1836], ["C", 0.5, 0.5, 0.1836], ["C", 0.6667, 0.8333, 0.1836], ["C", 0.5, 1.0, 0.1836], ["C", 0.6667, 0.3333, 0.1836], ["C", 0.8333, 0.6667, 0.1836], ["C", 0.8333, 0.1667, 0.1836], ["Si", 1.0, 0.5, 0.2261], ["Si", 0.1667, 0.8333, 0.2261], ["Si", 0.0, 0.0, 0.2261], ["Si", 0.1667, 0.3333, 0.2261], ["Si", 0.3333, 0.6667, 0.2261], ["Si", 0.3333, 0.1667, 0.2261], ["Si", 0.5, 0.5, 0.2261], ["Si", 0.6667, 0.8333, 0.2261], ["Si", 0.5, 1.0, 0.2261], ["Si", 0.6667, 0.3333, 0.2261], ["Si", 0.8333, 0.6667, 0.2261], ["Si", 0.8333, 0.1667, 0.2261], ["C", 0.1667, 0.6667, 0.2403], ["C", 0.3333, 0.0, 0.2403], ["C", 0.1667, 0.1667, 0.2403], ["C", 0.3333, 0.5, 0.2403], ["C", 0.5, 0.8333, 0.2403], ["C", 0.5, 0.3333, 0.2403], ["C", 0.6667, 0.6667, 0.2403], ["C", 0.8333, 0.0, 0.2403], ["C", 0.6667, 0.1667, 0.2403], ["C", 0.8333, 0.5, 0.2403], ["C", 0.0, 0.8333, 0.2403], ["C", 0.0, 0.3333, 0.2403], ["H", 0.1667, 0.6667, 0.2643], ["H", 0.3333, 0.0, 0.2643], ["H", 0.1667, 0.1667, 0.2643], ["H", 0.3333, 0.5, 0.2643], ["H", 0.5, 0.8333, 0.2643], ["H", 0.5, 0.3333, 0.2643], ["H", 0.6667, 0.6667, 0.2643], ["H", 0.8333, 0.0, 0.2643], ["H", 0.6667, 0.1667, 0.2643], ["H", 0.8333, 0.5, 0.2643], ["H", 0.0, 0.8333, 0.2643], ["H", 0.0, 0.3333, 0.2643], ["O", 0.8515, 0.5162, 0.9175], ["O", 0.9711, 0.4684, 0.65], ["Al", 0.7741, 0.9987, 0.835], ["O", 0.684, 0.35, 0.8597], ["O", 0.8024, 0.8381, 0.701], ["Al", 0.1391, 0.5029, 0.7644], ["Al", 0.7596, 0.262, 0.8392], ["O", 0.026, 0.7991, 0.9081], ["O", 0.4823, 0.1313, 0.7548], ["O", 0.1569, 0.2442, 0.8085], ["Al", 0.0404, 0.6561, 0.9334], ["O", 0.9015, 0.7491, 0.7535], ["O", 0.0837, 0.9508, 0.7874], ["O", 0.1135, 0.7152, 0.8476], ["Al", 0.3987, 0.1937, 0.7263], ["Al", 0.758, 0.4975, 0.8844], ["Al", 0.0313, 0.7877, 0.8682], ["Al", 0.8884, 0.7418, 0.691], ["O", 0.8321, 0.1999, 0.9647], ["O", 0.367, 0.1915, 0.6516], ["O", 0.3787, 0.697, 0.6524], ["O", 0.6756, 0.8399, 0.9633], ["O", 0.7132, 0.4354, 0.7594], ["O", 0.3462, 0.4901, 0.9057], ["O", 0.4949, 0.3371, 0.7022], ["O", 0.6045, 0.9633, 0.8178], ["Al", 0.6972, 0.4935, 0.9426], ["O", 0.4529, 0.0444, 0.8554], ["Al", 0.6425, 0.155, 0.9406], ["O", 0.4052, 0.4259, 0.77], ["O", 0.8297, 0.9794, 0.7545], ["O", 0.9146, 0.3063, 0.8196], ["Al", 0.6825, 0.8547, 0.7291], ["O", 0.3626, 0.8214, 0.6977], ["Al", 0.9058, 0.1702, 0.7413], ["O", 0.9567, 0.9739, 0.6529], ["Si", 0.4961, 0.8494, 0.6709], ["O", 0.5151, 0.0163, 0.9637], ["O", 0.6546, 0.8551, 0.6506], ["Si", 0.4455, 0.59, 0.7642], ["O", 0.1295, 0.3325, 0.6544], ["Al", 0.8493, 0.4356, 0.732], ["O", 0.6273, 0.9251, 0.6978], ["Al", 0.0003, 0.3406, 0.9501], ["Al", 0.4537, 0.6106, 0.9388], ["Al", 0.4685, 0.2008, 0.8387], ["O", 0.0833, 0.3124, 0.755], ["O", 0.7807, 0.126, 0.8608], ["O", 0.7243, 0.0766, 0.9166], ["O", 0.0254, 0.5658, 0.7483], ["O", 0.3693, 0.2636, 0.8651], ["Al", 0.225, 0.2843, 0.7713], ["O", 0.8318, 0.1513, 0.6512], ["O", 0.8925, 0.9811, 0.909], ["Al", 0.5369, 0.7254, 0.873], ["Al", 0.1823, 0.1378, 0.8762], ["O", 0.8357, 0.6592, 0.861], ["O", 0.3565, 0.6575, 0.9624], ["O", 0.4915, 0.6846, 0.7946], ["O", 0.3133, 0.5962, 0.7481], ["Al", 0.896, 0.1459, 0.8931], ["O", 0.1478, 0.3328, 0.964], ["O", 0.7034, 0.8323, 0.8536], ["O", 0.9052, 0.9911, 0.8133], ["O", 0.8509, 0.6515, 0.6539], ["Al", 0.7129, 0.6824, 0.8382], ["Al", 0.0646, 0.7511, 0.7432], ["Al", 0.0878, 0.3433, 0.83], ["Al", 0.4152, 0.9397, 0.7314], ["O", 0.2476, 0.8739, 0.7547], ["O", 0.8226, 0.6482, 0.9631], ["O", 0.1739, 0.8462, 0.6503], ["O", 0.2, 0.085, 0.9123], ["O", 0.1419, 0.8071, 0.9608], ["O", 0.3558, 0.0403, 0.7057], ["Si", 0.451, 0.9152, 0.8387], ["Al", 0.1052, 0.0598, 0.8194], ["O", 0.5724, 0.7511, 0.9114], ["O", 0.4101, 0.7681, 0.8578], ["O", 0.6687, 0.3316, 0.9627], ["O", 0.1549, 0.6192, 0.9117], ["O", 0.6575, 0.3523, 0.6532], ["Si", 0.4977, 0.3382, 0.6665], ["Al", 0.3588, 0.1142, 0.9316], ["O", 0.606, 0.6662, 0.7452], ["O", 0.2542, 0.1584, 0.7507], ["O", 0.7555, 0.6979, 0.7993], ["O", 0.5233, 0.5135, 0.9608], ["Al", 0.8188, 0.9861, 0.6753], ["O", 0.5012, 0.4797, 0.6523], ["Al", 0.6529, 0.2527, 0.7726], ["O", 0.6194, 0.2296, 0.811], ["Al", 0.9671, 0.2946, 0.6744], ["O", 0.6057, 0.4778, 0.9063], ["O", 0.9238, 0.1471, 0.7022], ["O", 0.001, 0.9884, 0.9631], ["Al", 0.4533, 0.4334, 0.8842], ["O", 0.1018, 0.975, 0.8545], ["O", 0.5368, 0.8984, 0.7514], ["Al", 0.2715, 0.0301, 0.7766], ["Al", 0.8373, 0.4784, 0.6721], ["O", 0.0085, 0.3196, 0.9108], ["O", 0.8185, 0.5593, 0.706], ["O", 0.5361, 0.5701, 0.8562], ["Al", 0.7184, 0.9158, 0.9283], ["O", 0.0612, 0.1985, 0.8653], ["O", 0.334, 0.1702, 0.9648], ["O", 0.496, 0.9831, 0.6515], ["O", 0.3442, 0.8332, 0.8096], ["Al", 0.7268, 0.6068, 0.7635], ["Al", 0.2133, 0.6429, 0.8346], ["Al", 0.492, 0.8428, 0.7883], ["O", 0.3227, 0.1238, 0.8113], ["Al", 0.8956, 0.8836, 0.7806], ["O", 0.1691, 0.5206, 0.8031], ["Al", 0.0245, 0.9452, 0.9275], ["Al", 0.24, 0.8839, 0.6853], ["O", 0.5205, 0.1697, 0.9158], ["Al", 0.1696, 0.4818, 0.8968], ["O", 0.0043, 0.5007, 0.9634], ["O", 0.7975, 0.2538, 0.7516], ["O", 0.8795, 0.3692, 0.6977], ["O", 0.1789, 0.4862, 0.8572], ["O", 0.0706, 0.8031, 0.7049]]}, "definitions": "The barrier for holes is the channel's valence edge less the insulator's, and that for electrons is the insulator's conduction edge less the channel's. By our own rule, the glass's valence edge passes over one filled level for every 20 anions, which in oxides usually puts it 0.2 to 0.7 eV under the highest, and with nitrogen can put it further. Its conduction edge passes over up to as many empty levels that are spread over fewer than ten atoms.", "run_times": ["r²SCAN and HSE06 on the channel's crystal (8 atoms): 8 s on 16 vCPUs (Intel Xeon).", "melt, quench and vibrations of the glass with PET-MAD, 6 runs (125 atoms): 2,697 to 4,099 s each on 4 vCPUs (AMD EPYC).", "r²SCAN relaxation of the glass in the DFT code, 6 runs (125 atoms): 99 to 333 s each on 16 vCPUs (AMD EPYC, Intel Xeon).", "levels of the glass in the DFT code, once with HSE06 and twice with dielectric-dependent PBE0, 6 runs (125 atoms): 133 to 356 s each on 16 vCPUs (AMD EPYC, Intel Xeon).", "melt and quench of the insulator on the channel with PET-MAD, 10 runs (292 atoms): 737 to 6,252 s each on 16 vCPUs (AMD EPYC, Intel Xeon).", "r²SCAN relaxation of the stack in the DFT code, 10 runs (388 atoms): 120 to 407 s each on 16 vCPUs (AMD EPYC, Intel Xeon)."]}